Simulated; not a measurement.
{"material": "amorphous SiO₂/largely crystalline HfO₂ with an oxide layer of 75% Dy and 25% B", "family": "dipole layers between amorphous silica and largely crystalline hafnia", "design": {"dopant": "Dy", "codopant": "B", "share": 25}, "added_cations_1e14_per_cm2": {"B": 1.81, "Dy": 5.44}, "method": "Learned potentials made this structure. NEP89 quenched the two films, and PET-MAD relaxed them, and then, with every mass set to 25 u, melted the middle of the stack at 5000 K, held it at 3200 K for 4.5 ps, cooled it to 1400 K in 9 ps and then to 100 K, and relaxed it. r²SCAN in our DFT code at 500 eV (PAW, Γ point, dipole correction) then relaxed it for up to 12 steps, towards 0.12 eV/Å. Atoms tagged 0 stayed where the potentials put them, and those tagged 2 moved as one body. The undoped stacks' and crystalline oxides' values were calculated beforehand in our DFT code, with the same PAW files. A threshold shift is the vacuum step of a blank, which is the same stack with a layer of HfO₂, less this stack's. The learned potential is poor for open 4f shells, so it melted Y in place of Dy, and only the DFT relaxation tells the two apart. There Dy is trivalent, with its 4f electrons held in the core, so their levels are left out of the gap.", "check_against_measurements": "This method missed its check: for six elements, differences between mean shifts were 0.32 V off, where 0.25 was allowed and predicting no change gives 0.44. That supports a large change's direction, and not its size. The other quantities are unchecked. No measured shift was compared for B. Measured with Dy alone, in other stacks: about −0.25 V from a 1 nm cap, of which an unknown share reached the interface (Van Elshocht et al., Journal of Vacuum Science and Technology B 27, 209, 2009).", "limits": "There is no silicon channel, gate metal or fixed charge, and the layer was put at the interface by hand. The potentials have no explicit long-range electrostatics. PET-MAD's energies favour large dipoles more than r²SCAN's do, so it probably exaggerates differences between layers. The slab's free faces can set its gap. The melt's height is fixed by an assumed volume for each oxide, which the added thickness mostly repeats.", "note": "This is one small glass. Its step scatters from glass to glass by 0.6 to 1.2 V, depending on the layer, so only the mean of many is a prediction. A state's shares are as our DFT code divides it among the atoms, and another division would give other shares.", "caution": "Some of these results are doubtful; see the notes after them.", "zero_of_the_shifts": "The blank only adds HfO₂ to HfO₂, which should shift nothing, yet its vacuum step lies 0.26 ± 0.05 V from that of the stack with no layer, for an unknown cause. So the zero of these shifts is unsure by about that much, and those from the blank were mostly more negative than the measured ones. This layer's mean shift is negative from the blank and positive from the stack with no layer, so the calculation doesn't show which way it moves a threshold.", "threshold_shift_of_all_cells_V": {"mean": -0.259, "standard_error": 0.069, "cells": 128, "mean_from_the_stack_with_no_layer": 0.006}, "r2SCAN": {"vacuum_step_hafnia_less_silica_eV": -1.231, "slab_gap_eV": 2.776, "highest_filled_state_shares": {"Si": 0.04, "O": 0.95, "Hf": 0.0, "Dy": 0.01, "B": 0.0}, "lowest_empty_state_shares": {"Si": 0.0, "O": 0.53, "Hf": 0.47, "Dy": 0.0, "B": 0.0}, "threshold_shift_V": 0.071, "largest_force_left_eV_per_angstrom": 0.107, "dopants": {"B": {"effective_coordination_number": 2.94, "oxygen_bond_angstrom": 1.372, "share_of_its_oxygens_on_Si": 0.17, "share_of_its_oxygens_on_Hf": 0.33}, "Dy": {"effective_coordination_number": 5.98, "oxygen_bond_angstrom": 2.292, "share_of_its_oxygens_on_Si": 0.58, "share_of_its_oxygens_on_Hf": 0.35}}, "Si_O_Si_bridges": 39, "oxygens_on_one_Si": 18, "O_O_bonds": 0}, "structure_from_the_learned_potentials": {"cell_angstrom": [10.5, 10.5, 30.0], "elements": "Si Si O O Si O Si O Si Si O O O O O O Si O O Si O O Si O O O O O Si O O O O Si O O Si Si O O Si O Si Si O O Si Si O O O O O O Si O O O O O O O Si O O Si O Si Si O O Si O O O O O O Hf O Hf O O O Hf O O O O O O O Hf O O Hf O O O Hf O Hf Hf Hf Hf O Hf O Hf Hf O Hf O O O O O Hf O O Hf Hf O O Hf Hf O O O O O O O O O Hf Hf O O O Hf O Hf Hf Dy O Dy O O Dy Dy O O Dy O O Dy O B O O B O O", "tags": "01010000111000011101111001001111111001100001110001010110001110011110111022211112211121111122122211112122122121122121211221212111121112221121111211111111111111111111", "positions_angstrom": [[4.026, 0.804, 6.464], [8.617, 4.778, 10.652], [7.85, 9.579, 5.618], [6.326, 7.832, 10.363], [6.425, 9.243, 6.376], [7.815, 1.216, 8.832], [9.622, 6.257, 6.293], [5.628, 2.714, 9.112], [5.892, 0.382, 14.925], [2.36, 1.991, 11.339], [1.988, 1.84, 14.972], [0.784, 2.546, 5.773], [5.471, 4.987, 5.824], [0.204, 5.222, 5.593], [9.85, 6.064, 7.912], [4.6, 6.408, 9.385], [7.109, 2.268, 9.794], [2.053, 9.801, 9.823], [6.724, 6.075, 7.885], [6.247, 6.65, 9.322], [10.18, 4.984, 10.171], [3.4, 4.23, 10.285], [2.971, 0.644, 15.458], [9.876, 7.841, 5.946], [8.093, 5.905, 5.784], [4.463, 6.76, 12.758], [2.8, 4.302, 5.712], [1.184, 4.244, 7.786], [8.319, 2.93, 18.409], [6.873, 1.687, 11.31], [1.927, 6.034, 9.177], [1.981, 1.887, 9.739], [9.639, 6.815, 14.386], [4.776, 3.269, 10.54], [5.533, 4.276, 11.529], [3.598, 0.368, 7.998], [8.024, 10.09, 8.742], [3.424, 5.356, 9.102], [6.512, 0.31, 16.426], [4.524, 2.376, 6.308], [1.084, 0.961, 6.076], [5.212, 10.276, 5.992], [9.383, 9.387, 6.188], [9.018, 9.427, 11.652], [2.43, 8.549, 12.374], [4.003, 2.035, 11.305], [1.238, 4.073, 6.174], [2.177, 0.593, 8.786], [4.113, 4.438, 7.965], [5.459, 5.013, 21.611], [6.049, 7.687, 5.977], [4.478, 1.136, 15.089], [2.629, 0.649, 5.596], [8.344, 9.536, 10.204], [8.317, 7.728, 14.166], [6.734, 9.429, 7.978], [9.28, 9.691, 7.793], [1.032, 0.646, 7.664], [7.423, 5.715, 10.075], [1.68, 3.099, 12.264], [0.083, 9.067, 11.472], [10.432, 10.447, 5.495], [4.257, 4.004, 6.408], [8.27, 3.356, 9.99], [8.448, 5.106, 12.208], [1.64, 9.551, 11.394], [8.914, 0.403, 12.341], [0.467, 5.274, 8.806], [7.771, 1.567, 12.677], [8.28, 8.328, 12.594], [10.496, 9.868, 14.402], [6.55, 6.152, 6.291], [5.514, 9.733, 23.693], [7.98, 8.314, 22.35], [2.964, 9.856, 23.806], [8.162, 8.845, 15.307], [1.094, 6.026, 19.888], [0.158, 4.804, 21.732], [9.579, 5.39, 20.013], [10.487, 9.884, 23.849], [9.816, 1.31, 23.496], [5.79, 8.558, 18.54], [0.308, 8.111, 21.889], [3.864, 7.488, 15.549], [9.582, 4.647, 23.364], [2.272, 10.148, 20.106], [7.539, 10.004, 20.244], [9.415, 6.465, 18.315], [9.483, 3.608, 19.331], [10.468, 8.702, 19.486], [3.075, 6.514, 23.734], [8.004, 4.462, 22.18], [5.483, 4.676, 19.559], [0.579, 2.973, 23.643], [8.448, 6.34, 23.824], [6.735, 9.918, 22.123], [8.209, 1.336, 18.645], [10.332, 3.572, 15.213], [7.711, 6.423, 20.321], [9.602, 9.886, 16.166], [5.543, 1.258, 21.888], [3.987, 9.098, 19.757], [4.219, 8.196, 23.245], [1.908, 2.969, 22.117], [4.077, 8.394, 13.831], [2.731, 8.223, 21.83], [1.62, 9.92, 22.2], [8.386, 9.276, 17.961], [4.27, 1.01, 23.497], [2.114, 1.281, 18.686], [2.824, 0.465, 17.066], [9.641, 7.989, 23.401], [0.388, 6.399, 23.705], [5.234, 8.474, 21.416], [2.809, 4.761, 21.89], [1.607, 2.872, 20.159], [5.796, 1.7, 24.505], [2.416, 4.44, 19.04], [4.731, 0.311, 19.157], [8.666, 2.919, 24.205], [6.945, 6.288, 22.307], [4.177, 6.605, 17.264], [8.054, 0.83, 22.775], [4.1, 3.366, 19.394], [4.338, 4.897, 23.399], [7.54, 7.418, 18.522], [2.725, 9.725, 14.694], [2.95, 8.118, 18.341], [2.075, 5.812, 17.367], [3.495, 2.974, 23.568], [10.496, 0.775, 21.615], [0.448, 8.397, 16.58], [1.982, 3.101, 17.638], [5.567, 6.726, 23.681], [2.749, 1.105, 21.976], [1.702, 6.424, 22.136], [9.537, 10.375, 19.666], [6.182, 6.098, 17.944], [6.027, 4.252, 24.185], [3.919, 5.914, 19.26], [6.547, 0.002, 18.37], [0.27, 0.695, 18.343], [0.986, 7.495, 18.261], [6.856, 2.767, 23.266], [1.072, 7.835, 14.464], [4.026, 3.949, 14.291], [3.178, 4.969, 12.627], [8.704, 3.336, 16.876], [1.869, 5.793, 14.122], [0.241, 1.548, 13.706], [2.15, 4.114, 15.624], [5.653, 9.466, 14.153], [6.847, 1.199, 13.919], [6.477, 6.387, 12.081], [7.122, 6.654, 14.167], [9.627, 1.402, 15.816], [8.352, 4.67, 14.367], [8.766, 2.712, 13.19], [9.614, 2.74, 16.027], [6.323, 4.202, 15.019], [1.739, 0.596, 12.018], [5.011, 4.285, 15.216], [6.943, 3.551, 18.896], [4.362, 4.755, 16.419]]}, "structure_after_r2SCAN": {"cell_angstrom": [10.5, 10.5, 30.0], "elements": "Si Si O O Si O Si O Si Si O O O O O O Si O O Si O O Si O O O O O Si O O O O Si O O Si Si O O Si O Si Si O O Si Si O O O O O O Si O O O O O O O Si O O Si O Si Si O O Si O O O O O O Hf O Hf O O O Hf O O O O O O O Hf O O Hf O O O Hf O Hf Hf Hf Hf O Hf O Hf Hf O Hf O O O O O Hf O O Hf Hf O O Hf Hf O O O O O O O O O Hf Hf O O O Hf O Hf Hf Dy O Dy O O Dy Dy O O Dy O O Dy O B O O B O O", "tags": "01010000111000011101111001001111111001100001110001010110001110011110111022211112211121111122122211112122122121122121211221212111121112221121111211111111111111111111", "positions_angstrom": [[4.026, 0.804, 6.464], [8.635, 4.773, 10.628], [7.85, 9.579, 5.618], [6.327, 7.826, 10.374], [6.425, 9.243, 6.376], [7.815, 1.216, 8.832], [9.622, 6.257, 6.293], [5.628, 2.714, 9.112], [5.989, 0.324, 14.861], [2.396, 1.965, 11.334], [2.084, 1.782, 14.916], [0.784, 2.546, 5.773], [5.471, 4.987, 5.824], [0.204, 5.222, 5.593], [9.85, 6.064, 7.912], [4.61, 6.393, 9.397], [7.117, 2.276, 9.785], [2.061, 9.782, 9.79], [6.724, 6.075, 7.885], [6.256, 6.644, 9.327], [10.204, 4.977, 10.178], [3.395, 4.219, 10.27], [3.078, 0.592, 15.371], [9.876, 7.841, 5.946], [8.093, 5.905, 5.784], [4.507, 6.724, 12.724], [2.8, 4.302, 5.712], [1.184, 4.244, 7.786], [8.501, 2.856, 18.327], [6.92, 1.706, 11.31], [1.929, 6.039, 9.165], [1.991, 1.883, 9.744], [9.72, 6.776, 14.308], [4.782, 3.276, 10.514], [5.558, 4.291, 11.474], [3.598, 0.368, 7.998], [8.024, 10.09, 8.742], [3.425, 5.359, 9.097], [6.574, 0.217, 16.368], [4.524, 2.376, 6.308], [1.084, 0.961, 6.076], [5.212, 10.276, 5.992], [9.383, 9.387, 6.188], [9.062, 9.408, 11.624], [2.485, 8.494, 12.301], [4.035, 2.034, 11.294], [1.238, 4.073, 6.174], [2.177, 0.593, 8.786], [4.113, 4.438, 7.965], [5.644, 4.897, 21.512], [6.049, 7.687, 5.977], [4.578, 1.095, 14.991], [2.629, 0.649, 5.596], [8.354, 9.515, 10.194], [8.397, 7.699, 14.127], [6.734, 9.429, 7.978], [9.28, 9.691, 7.793], [1.032, 0.646, 7.664], [7.468, 5.737, 10.06], [1.712, 3.057, 12.274], [0.123, 9.032, 11.445], [10.432, 10.447, 5.495], [4.257, 4.004, 6.408], [8.281, 3.368, 9.937], [8.467, 5.078, 12.185], [1.679, 9.515, 11.357], [8.987, 0.392, 12.299], [0.467, 5.274, 8.806], [7.852, 1.556, 12.646], [8.333, 8.308, 12.567], [10.598, 9.833, 14.325], [6.55, 6.152, 6.291], [5.707, 9.605, 23.594], [8.172, 8.186, 22.251], [3.157, 9.729, 23.707], [8.296, 8.81, 15.278], [1.26, 5.919, 19.79], [0.342, 4.668, 21.628], [9.752, 5.267, 19.917], [10.68, 9.756, 23.75], [10.008, 1.182, 23.397], [5.97, 8.474, 18.519], [0.497, 7.969, 21.795], [3.989, 7.455, 15.48], [9.775, 4.519, 23.264], [2.43, 10.014, 20.015], [7.715, 9.921, 20.159], [9.59, 6.342, 18.215], [9.73, 3.496, 19.2], [10.613, 8.577, 19.387], [3.268, 6.386, 23.635], [8.196, 4.334, 22.08], [5.662, 4.632, 19.456], [0.772, 2.845, 23.544], [8.641, 6.212, 23.725], [6.928, 9.79, 22.024], [8.348, 1.267, 18.558], [10.461, 3.527, 15.144], [7.884, 6.324, 20.211], [9.77, 9.837, 16.106], [5.736, 1.13, 21.788], [4.151, 8.965, 19.662], [4.412, 8.068, 23.145], [2.101, 2.841, 22.018], [4.156, 8.377, 13.762], [2.924, 8.095, 21.731], [1.813, 9.792, 22.101], [8.54, 9.212, 17.877], [4.463, 0.882, 23.398], [2.271, 1.166, 18.597], [2.958, 0.356, 16.968], [9.834, 7.861, 23.302], [0.581, 6.272, 23.606], [5.419, 8.359, 21.327], [3.002, 4.633, 21.79], [1.823, 2.743, 20.061], [5.989, 1.572, 24.406], [2.6, 4.334, 18.951], [4.856, 0.205, 19.069], [8.859, 2.792, 24.106], [7.138, 6.16, 22.207], [4.314, 6.524, 17.156], [8.247, 0.702, 22.676], [4.312, 3.302, 19.286], [4.531, 4.769, 23.299], [7.73, 7.326, 18.413], [2.817, 9.686, 14.596], [3.093, 8.022, 18.237], [2.225, 5.709, 17.282], [3.688, 2.846, 23.468], [10.677, 0.661, 21.514], [0.596, 8.309, 16.476], [2.175, 2.992, 17.558], [5.76, 6.598, 23.581], [2.942, 0.977, 21.876], [1.895, 6.296, 22.036], [9.702, 10.261, 19.565], [6.35, 6.046, 17.82], [6.22, 4.125, 24.086], [4.086, 5.852, 19.169], [6.682, -0.079, 18.305], [0.421, 0.587, 18.234], [1.138, 7.388, 18.146], [7.049, 2.639, 23.166], [1.152, 7.785, 14.34], [4.104, 3.91, 14.199], [3.232, 4.961, 12.58], [8.804, 3.281, 16.778], [1.941, 5.743, 14.09], [0.326, 1.529, 13.646], [2.26, 4.036, 15.548], [5.753, 9.421, 14.064], [6.968, 1.156, 13.904], [6.521, 6.367, 12.074], [7.199, 6.632, 14.157], [9.762, 1.355, 15.754], [8.457, 4.638, 14.326], [8.854, 2.697, 13.152], [9.739, 2.692, 15.948], [6.423, 4.135, 14.886], [1.8, 0.552, 11.999], [5.115, 4.224, 15.106], [7.185, 3.549, 18.874], [4.498, 4.686, 16.326]]}, "notes_on_the_results": {"known_limit": "Where our DFT code holds a lanthanide's 4f shell in the core, it uses pslibrary's PAW files with an added f projector. That projector was set by agreement with VASP, so a repeat in VASP isn't wholly independent. "}, "run_times": ["melt and quench of 2 cells with the learned potential PET-MAD, 64 runs (164 atoms): 3,274 to 5,510 s each on 4 vCPUs (AMD EPYC).", "r²SCAN relaxation in our DFT code, 128 runs (164 atoms): 138 to 979 s each on 16 vCPUs (AMD EPYC, Intel Xeon).", "HSE06 single point in our DFT code, 4 runs (164 atoms): 504 to 807 s each on 16 vCPUs (AMD EPYC)."]}